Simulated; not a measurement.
{"formula": "KBePO4", "space_group": "Pna2_1", "property": "large polarons", "method": {"name": "r²SCAN, by Fröhlich's model and Feynman's solution of it, from the band masses, the Born charges and the vibrations at Γ", "program": "dft", "known_error": "In our tests on six simple semiconductors and halides, the electrons' coupling lay within 20% of the value that follows from measurements in five (listed by Devreese, arXiv:cond-mat/0004497) and was half of it in CuCl (whose measured phonon we took from memory), and holes, edges of d or f bands and compounds of Pb, Bi or Po weren't tested."}, "notes": ["Masses are in electron masses, at the polar phonons' energy from each band edge, and α is the Fröhlich coupling. The model leaves out short-range forces, which can trap a carrier whatever its α.", "The remaining notes are on the crystal's structure and ground state.", "The gap in r²SCAN is typically 20 to 30% too narrow, by our tests."], "caution": "Some of these results are doubtful; see the notes after them.", "values": {"electron_frohlich_coupling": 3.35, "electron_polaron_binding_meV": 201, "electron_polaron_mass_m_e": 1.2, "hole_frohlich_coupling": 8.61, "hole_polaron_binding_meV": null, "hole_polaron_mass_m_e": null, "mean_longitudinal_polar_phonon_meV": 57}, "structure": {"cell": {"a": 8.342, "b": 8.503, "c": 4.93}, "sites": [["K", "4a", 0.0019, 0.2133, 0], ["Be", "4a", 0.1836, 0.4113, 0.5112], ["P", "4a", 0.191, 0.5813, 0.0126], ["O", "4a", 0.009, 0.5914, 0.0126], ["O", "4a", 0.241, 0.2388, 0.6096], ["O", "4a", 0.2474, 0.043, 0.2255], ["O", "4a", 0.2486, 0.4513, 0.2085]], "relaxed_in": "r²SCAN", "starting_structure": "a measured one from the Crystallography Open Database"}, "ground_state": {"method": "r²SCAN", "program": "dft", "energy_above_hull_meV_per_atom": 0, "magnetic_order": "none"}, "notes_on_the_results": {"notes": ["ε∞ is 2.40 and ε₀ is 6.51, and 1/ε∞ − 1/ε₀, as a mean over directions, is 0.263. The longitudinal polar modes that screen most lie between 16 and 151 meV. One mean stands for them only roughly.", "Electrons, at Γ: the conductivity mass is 0.56, and α uses ⟨√m⟩² = 0.56. Summed over the polar modes, α is 3.35, and with a mean phonon of 57 meV the length √(ħ/2mω) is 10.9 Å. The polaron is bound by 201 meV, and its mass is 1.2.", "Holes, at Γ: the conductivity mass is 3.3, and α uses ⟨√m⟩² = 3.7. Summed over the polar modes, α is 8.61, and with a mean phonon of 57 meV the length √(ħ/2mω) is 4.2 Å. The polaron is bound by 618 meV, and its mass is 380. With the band's anisotropy, the coupling is taken to add to the polaron's mass as α = 10.06 would in a round band. By direction and band, the masses run from about 2.0 to 11 or more, so one mass stands for them only roughly. The polaron's binding and mass count as no value, since so strongly coupled a carrier may well trap itself and hop, which a large polaron's model doesn't describe.", "The lowest vibration at Γ, at 29 cm⁻¹, is too near zero to tell whether the crystal would distort."]}, "run_times": {"this_property": ["r²SCAN DFPT Γ-point phonons, permittivity and Born charges with their ground state (28 atoms, 24 k-points, further k-points of its own for the field's response): 67 s on 16 vCPUs (AMD EPYC).", "r²SCAN single point with band energies (28 atoms, 24 k-points, bands at 56 k-points): 18 s on 16 vCPUs (Intel Xeon).", "Together these used 23 vCPU-minutes."]}}